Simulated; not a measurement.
{"formula": "WOCl4", "space_group": "I4", "property": "the electronic and static permittivities, Born charges and optical vibrations at Γ", "method": {"name": "a repeat of the dielectric response, starting from the crystal as relaxed in r²SCAN+rVV10", "program": "VASP 6.6.1", "run_in": "r²SCAN+rVV10", "the_first_calculation_was_run_in": "r²SCAN+rVV10", "as_run": ["VASP calculated the response to a field from finite fields, and the vibrations at Γ from displacements in r²SCAN+rVV10, for the crystal as our DFT code relaxed it."], "by_quantity": ["birefringence: r²SCAN+rVV10, of the electrons alone, at long wavelengths; in size", "refractive index: r²SCAN+rVV10, of the electrons alone, at long wavelengths"], "the_first_calculation_in_general": "Perturbation theory gives the electronic permittivity and, except in most magnets, the Born charges. Where it can't take the ground state's functional, another stands in. Harmonic vibrations give the ions' part. Against measurements, r²SCAN's electronic permittivity was typically 5% off (HSE06's 2%), at worst 31% high or 66% low, and the top frequency 3%. Across 120 crystals, r²SCAN's static permittivity was typically 4% off below 20, and 21% above. Our DFT code gives the electrons' response and force constants. A repeat uses VASP. Our own scripts take slopes where runs give only forces or Berry phases, impose symmetry and sum rules, find the modes, and apply Gonze and Lee's formulas.", "caveats": ["VASP's response to a field is on a fixed k-mesh, and unlike our DFT code's has no test of its own error."]}, "notes": ["VASP calculated the response to a field from finite fields, and the vibrations at Γ from displacements in r²SCAN+rVV10, for the crystal as our DFT code relaxed it.", "VASP's response to a field is on a fixed k-mesh, and unlike our DFT code's has no test of its own error. We set its finite fields up to 2.5 times as strong as those from which VASP warns of tunnelling."], "values": {"electronic_permittivity": 4.15, "static_permittivity": 6.0, "refractive_index": 2.038, "birefringence": 0.105, "lowest_optical_vibration_at_Γ_in_cm⁻¹": 86, "highest_vibration_at_Γ_without_the_longitudinal_shift_in_cm⁻¹": 834, "highest_vibration_at_Γ_with_the_longitudinal_shift_in_cm⁻¹": 930}, "structure": {"cell": {"a": 8.429, "c": 3.901}, "sites": [["W", "2a", 0, 0, 0], ["O", "2a", 0, 0, 0.4438], ["Cl", "8c", 0.0705, 0.7396, 0.9256]], "relaxed_in": "r²SCAN+rVV10", "starting_structure": "a measured one from the Crystallography Open Database"}, "notes_on_the_results": {"notes": ["Electronic permittivity ε∞, with the ions held: 4.29 in the plane of a and b and 3.87 along c, with a mean of 4.15. Well below the gap and above the vibrations, the mean gives a refractive index of 2.038, and the birefringence is 0.105, with the lower index for a field along c.", "Born charges in e, as means over directions: W +5.96, O −2.12 (principal values −5.15, −0.61 and −0.61), Cl −0.96 (principal values −2.16, −0.44 and −0.29). For a shift and a field along c they are +6.37, −5.15 and −0.30.", "Static permittivity, with the ions free and the cell held: 6.24 in the plane of a and b and 5.42 along c, with a mean of 5.96. Of the 1.81 that the ions add to the mean, 0.56 comes from the vibration at 333 cm⁻¹ (kinetic energy 64% O, 22% W and 13% Cl), 0.32 from that at 364 cm⁻¹ (68% Cl and 26% O) and 0.32 from that at 145 cm⁻¹ (86% Cl and 12% W). The polar vibrations' mean frequency, weighted by what each adds and taken over inverse squares, is 225 cm⁻¹.", "Optical vibrations at Γ, without the longitudinal shift, in cm⁻¹: 86*, 114, 132* (×2), 145* (×2), 166*, 220, 327, 333* (×2), 364* (×2), 398*, 834*. Those marked * are infrared-active. The lowest one's kinetic energy is 100% Cl, and the highest one's 94% O. With the field that a long polar wave brings, the highest frequency in any direction is 930 cm⁻¹."]}, "run_times": {"this_calculation": ["VASP, r²SCAN+rVV10 finite-field permittivity and Born charges with their ground state (6 atoms, 7×7×7 k-mesh): 2.2 h on 16 vCPUs (AMD EPYC).", "VASP, r²SCAN+rVV10 forces in one displaced cell for Γ phonons, 14 runs (6 atoms, 160 k-points): 45 s to 9.1 min each on 16 vCPUs (AMD EPYC), summing to 47 min.", "Together these used 47 vCPU-hours."]}}